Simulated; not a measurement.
{"formula": "RbTlS4", "space_group": "P1", "property": "effective masses", "method": {"name": "r²SCAN+rVV10 without spin–orbit coupling or phonons, as the bare bands' conductivity masses, averaged over each edge's carriers at 300 K", "program": "The DFT code and BoltzTraP2 26.3.1", "known_error": "Without spin–orbit coupling, masses in compounds of Tl, Pb, Bi, Po or At can be far off, and in our tests on two lead chalcogenides were about four times the measured ones or more."}, "notes": ["A carrier's mass is the harmonic mean over directions.", "The distance to the next band is the least at one k-point, among the states within 0.1 eV of the edge.", "Spin–orbit coupling on its heavy atoms can change the masses markedly.", "Coordinates of k are in the reciprocal axes of the conventional cell.", "The remaining notes are on the crystal's structure and ground state.", "The gap in r²SCAN+rVV10 is typically 20 to 30% too narrow, by our tests.", "With spin–orbit coupling a gap in r²SCAN+rVV10 is usually too narrow, so it needn't be nearer the real one than the gap without."], "caution": "Some of these results are doubtful; see the notes after them.", "values": {"electron_mass_mₑ": 0.84, "electron_masses_by_direction_mₑ": {"at 27° from [110]": 0.63, "at 20° from [101]": 0.77, "at 3° from [1−1−1]": 1.5}, "electron_density_of_states_mass_mₑ": 1.4, "effective_density_of_conduction_states_at_300_K_per_cm3": 4e+19, "conduction_bottom_at": "near k = (0.3, 0.02, 0.39)", "distance_to_the_next_conduction_band_eV": 0.75, "hole_mass_mₑ": 2.3, "hole_masses_by_direction_mₑ": {"at 20° from [011]": 1.8, "at 9° from [01−1]": 2.2, "at 9° from a": 3.4}, "hole_density_of_states_mass_mₑ": 6.5, "effective_density_of_valence_states_at_300_K_per_cm3": 4.1e+20, "valence_top_at": "near k = (0.18, 0.06, −0.02)", "distance_to_the_next_valence_band_eV": 0.2}, "structure": {"cell": {"a": 5.078, "b": 5.203, "c": 6.648, "alpha": 84.3, "beta": 82.47, "gamma": 79.26}, "sites": [["Rb", "1a", 0, 0, 0], ["Tl", "1a", 0.1638, 0.3723, 0.426], ["S", "1a", 0.4666, 0.7496, 0.6213], ["S", "1a", 0.4981, 0.4451, 0.8491], ["S", "1a", 0.5657, 0.5825, 0.1158], ["S", "1a", 0.8315, 0.8651, 0.5332]], "relaxed_in": "r²SCAN+rVV10", "starting_structure": "a calculated one from the Alexandria database"}, "ground_state": {"method": "r²SCAN+rVV10", "program": "dft", "energy_above_hull_meV_per_atom": 33, "magnetic_order": "none"}, "notes_on_the_results": {"notes": ["HSE06 puts the valence top near k = (−0.35, 0.42, 0.13), so the holes' masses may differ from these."]}, "run_times": {"this_property": ["r²SCAN+rVV10 single point with band energies, 5 runs (6 atoms, 60 k-points): from 4 s (bands at 284 k-points) to 18 s (bands at 320 k-points) on 16 vCPUs, summing to 36 s.", "r²SCAN+rVV10 single point with band energies (6 atoms, 60 k-points, bands at 2 k-points): 13 s on 4 vCPUs (Intel Xeon).", "BoltzTraP2, band interpolation and Boltzmann transport (6 atoms, 3 bands, 654 irreducible k-points): 9 s on 4 vCPUs (Intel Xeon).", "Together these used 11 vCPU-minutes."]}}